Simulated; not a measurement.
{"formula": "K3U3GeS8", "space_group": "R-3m", "property": "plasma frequency and Fermi velocity", "method": {"name": "r²SCAN+rVV10", "program": "The DFT code and BoltzTraP2 26.3.1", "known_error": "In our tests on 28 metals, its plasma frequencies missed the measured ones by 13% in the median and were mostly too high, most of all in the magnets Fe and FeSn, at 1.7 and 2.6 times the measured."}, "notes": ["BoltzTraP2 interpolated the bands from 189 irreducible k-points. The sums over the Fermi surface are at 300 K, without spin–orbit coupling. The plasma frequency is Drude's, unscreened. All electrons are taken to have one mean free path λ, which isn't calculated. Correlations that make electrons heavier are left out.", "In reality an actinide's 5f bands are much changed by spin–orbit coupling and by correlation, which are left out, so these figures are only a rough guide wherever those bands reach the Fermi level.", "These are the figures of the magnetic order that is given, and can change much with that order.", "The remaining notes are on the crystal's structure and ground state.", "A partly filled 5f shell has several states in r²SCAN, and a calculation can end in one that is up to 0.1 eV per atom above the lowest, with another gap and another ranking of the magnetic orders.", "The ground state's moments on uranium are the spins alone, without the orbital moments that spin–orbit coupling brings. The real moments on uranium, and their order, may be quite different, or they may vanish.", "r²SCAN puts the filled 5f levels of uranium too high and the empty ones too low, which can close a gap, and then makes its magnetic order unreliable.", "r²SCAN+rVV10 can give a metal moments that are too large, or that the real one lacks, and can choose the wrong order."], "caution": "Some of these results are doubtful; see the notes after them.", "structure": {"cell": {"a": 8.087, "c": 21.753}, "sites": [["K", "9d", 0.5, 0, 0.5], ["U", "9e", 0.5, 0, 0], ["Ge", "3a", 0, 0, 0], ["S", "6c", 0, 0, 0.2646], ["S", "18h", 0.1657, 0.8343, 0.6014]], "relaxed_in": "r²SCAN+rVV10", "starting_structure": "a calculated one from the Alexandria database"}, "values": {"plasma_frequency_eV": 1.31, "rms_fermi_velocity_1e5_m_per_s": 2.65, "resistivity_times_mean_free_path_1e-16_ohm_m2": 78.8, "lowest_plasma_frequency_eV": 0.08, "highest_plasma_frequency_eV": 1.6, "resistivity_times_mean_free_path_along_best_axis_1e-16_ohm_m2": 52.6, "resistivity_times_mean_free_path_along_worst_axis_1e-16_ohm_m2": null, "spin_polarisation_of_current_percent": 100}, "ground_state": {"method": "r²SCAN+rVV10", "program": "dft", "energy_above_hull_meV_per_atom": 57, "magnetic_order": "ferromagnetic", "kind_of_order_is_decided_in_this_method": false}, "notes_on_the_results": {"notes": ["The plasma frequency is 1.60 eV in the ab plane and 0.08 along c, with a root mean square of 1.31.", "The resistivity times λ is 52.6 × 10⁻¹⁶ Ω m² in the ab plane and 18000 along c, with a harmonic mean of 78.8. A product of over 999 isn't given as a value, since it is only rough, and the k-mesh's noise can make it far too low.", "The mean plasma frequency is 1.31 eV for the majority spin and 0.00 eV for the minority spin, which add in squares. In these sums the two spins have 0.25 and 0.00 states per eV and atom. With one relaxation time, the current's spin polarisation is 100%, in favour of the majority spin.", "A plasma frequency under 0.2 eV may be mostly the k-mesh's noise.", "The remaining notes are on the crystal's structure and ground state.", "The magnetic order is undecided, since the lowest states are too close to rank with confidence."]}, "run_times": {"this_property": ["r²SCAN+rVV10 single point with band energies, 5 runs (15 atoms, 6×6×6 k-mesh, spin-polarised): from 40 s (bands at 32 k-points) to 1.7 min (bands at 320 k-points) on 16 vCPUs (Intel Xeon), summing to 5.6 min.", "BoltzTraP2, band interpolation and Boltzmann transport, 3 runs (15 atoms, 6 bands): from 2 s (32 irreducible k-points) to 2 s (189 irreducible k-points) on 4 vCPUs (AMD EPYC), summing to 6 s.", "Together these used 90 vCPU-minutes."]}}